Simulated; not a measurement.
{"formula": "SrTiO3", "space_group": "I4/mcm", "property": "point defect", "of": {"defect": "Ce on Sr's site"}, "method": {"name": "r²SCAN supercell at one k-point, searched from several starting structures in PBEsol, corrected for its size, and set against HSE06's band edges", "program": "VASP 6.6.1, with our DFT code for the band edges and the permittivity, and pydefect 0.10.1 for the correction", "known_error": "Levels of a 4f shell weren't checked against measurement, but in r²SCAN Eu's lay 1.1 and 2.9 eV nearer the valence band, in two crystals, than an empirical model of spectra puts them; formation energies were 0.5 eV off for Schottky and Frenkel pairs, nearly all in halides, and a like calculation of neutral oxygen vacancies was 0.8 eV off."}, "notes": ["Charges from +2 to 0 were calculated, in a supercell of 60 atoms whose images lie 9.6 Å apart. There, at one mean-value k-point, away from Γ, VASP relaxed nine defect structures with PBEsol, and then, with r²SCAN, the best at each charge that the defect held. A relaxation stops, often at its first step in the second functional, once it is predicted to gain under 4 meV more in the first or 8 meV in the second, and that gain is counted. One that runs out of steps may have up to 50 meV left. The size correction (after Kumagai and Oba) uses a static permittivity taken as over 200. In our DFT code's perturbation theory with r²SCAN a polar vibration is imaginary, at 88i cm⁻¹, so the crystal has no static permittivity of its own, and that vibration is taken as real and very soft.", "Where Ce has a partly filled d or f shell, its levels are less sure, since r²SCAN misplaces such a shell. Spin–orbit coupling is left out, though it is strong in the f shell of Ce.", "Places off the site weren't searched at a charge of +2, and so small an ion may lie lower at one. Only the nearest neighbours are listed, so longer bonds may be left out. In such a compound of Ti, HSE06's gap may be too wide as well as too narrow, and the levels' depths err with it. The edges' error also passes into the formation energies of charged states, and of those with a shallow or localised carrier.", "The remaining notes are on the crystal's structure and ground state.", "The gap in r²SCAN is typically 20 to 30% too narrow, by our tests."], "caution": "Some of these results are doubtful; see the notes after them.", "structure": {"cell": {"a": 5.518, "c": 7.827}, "sites": [["Sr", "4b", 0, 0.5, 0.25], ["Ti", "4c", 0, 0, 0], ["O", "4a", 0, 0, 0.25], ["O", "8h", 0.2333, 0.7333, 0]], "relaxed_in": "r²SCAN", "starting_structure": "a calculated one from the Materials Project"}, "values": {"host_band_gap_eV": 3.39, "stable_charges": [2, 1, 0], "further_charges_may_be_stable": true, "transition_levels": [{"charges": "+2/+1", "above_valence_band_eV": 1.98, "below_conduction_band_eV": 1.41}, {"charges": "+1/0", "above_valence_band_eV": null, "below_conduction_band_eV": null}], "formation_energy_with_fermi_level_at_valence_band_top_eV": {"+2": -5.42, "+1": -3.44, "0": null}, "formation_energy_with_fermi_level_in_mid_gap_eV": -2.04, "growth_for_these_energies": {"favours_the_defect": "most", "chemical_potentials_from_elements_at_0_K_eV": {"Ce": -2.0, "Sr": -1.44}, "in_equilibrium_with": ["solid Sr₃CeTi₄O₁₂ (structure by analogy)"]}, "unpaired_electrons": {"+2": 0, "+1": 1}, "capture_of_a_carrier": {"charge_before": 1, "captures": "hole", "zero_phonon_line_eV": 1.98, "relaxation_energy_eV": 0.75, "mean_phonon_energy_meV": 60, "huang_rhys_factor": 12.5, "classical_barrier_to_nonradiative_capture_eV": 0.51, "emission_peak_if_radiative_eV": 1.23, "emission_width_at_300_K_eV": 0.55}}, "ground_state": {"method": "r²SCAN", "program": "our DFT code", "energy_above_hull_meV_per_atom": 0, "magnetic_order": "none"}, "notes_on_the_results": {"notes": ["By its imaginary polar vibration the perfect crystal would distort at 0 K, and these numbers are for the undistorted form.", "Aligned by the mean electrostatic potential, HSE06's valence-band top lies 0.70 eV below r²SCAN's, and its conduction-band bottom 0.40 eV above r²SCAN's, whose gap is 2.29 eV with the supercell's settings. Unless it is said below, a deep level stays put while those edges move, so its depth changes by that edge's shift.", "The level (+1/0) isn't given: a further electron may well be held like the one before it, but this method can't show how deeply. It isn't known whether the defect can turn negative.", "At a charge of +2, it has 12 O at 2.42 to 2.92 Å, where Sr had 12 O at 2.67 to 2.86 Å. At a charge of +1, with one unpaired electron and 94% of the atoms' spin on one Ce, it has 12 O at 2.53 to 2.88 Å, where Sr had 12 O at 2.67 to 2.86 Å.", "At a charge of +1 the defect can capture a hole from the valence-band top, which frees 1.98 eV. The atoms then move, by 1.4 amu^½ Å in mass-weighted distance, and give 0.75 eV to phonons, so the emission peaks at 1.23 eV. Of that relaxation, 0.40 eV is the correction for the cell's size, mostly for the ions' polarisation beyond it. The motion and its forces are only those within the cell. By the forces that set off that motion, the phonons' mean energy is 60 meV, and so the Huang–Rhys factor is 13. That makes the band 0.50 eV wide at half its height in the cold, and 0.55 eV at 300 K. The two states' parabolas cross 0.51 eV up, which is the classical barrier to capture without light. Any error in HSE06's gap passes into these energies. Stiff modes rule the phonons' mean energy, so the Huang–Rhys factor is a lower bound. This isn't the light of a transition within Ce's own d or f shells, which wasn't calculated. The hole is taken from its band's edge, though by this method it first traps itself in this crystal, by perhaps 0.17 eV, which would lower the zero-phonon line by as much. In our tests in GaN, this method's emission peaks were 0.15 to 0.9 eV too low.", "These further numbers aren't settled. By r²SCAN's own states, at +2, +1 and 0, (+1/0) lies 0.51 eV inside the conduction band.", "These numbers aren't settled, and are only for information. With the Fermi level at the valence-band top, the formation energy came out at −0.06 eV or less at a charge of 0. A bound isn't a run's energy, but that of the next charge with a weakly bound carrier added.", "O₂ is taken as no richer than at 1000 K and 1 bar, and all else is at 0 K. When neutral it costs about nothing, so it mixes freely with the host."]}, "run_times": {"this_property": ["Our DFT code, r²SCAN single point, 2 runs (10 atoms): 5 s (75 k-points) and 8 s (7×7×7 k-mesh) on 4 vCPUs (AMD EPYC).", "Our DFT code, HSE06 single point with band energies (10 atoms, 75 k-points, bands at 3 k-points): 20 s on 16 vCPUs (AMD EPYC).", "Our DFT code, r²SCAN single point with band energies (10 atoms, 6×6×6 k-mesh, bands at 4 k-points): 7 s on 4 vCPUs (AMD EPYC).", "Our DFT code, r²SCAN DFPT Γ-point phonons, permittivity and Born charges with their ground state (10 atoms, 5×5×5 k-mesh, further k-points of its own for the field's response): 16 s on 16 vCPUs (AMD EPYC).", "pydefect, finite-size charge corrections, 7 runs: 2 to 6 s each on 4 vCPUs (AMD EPYC), summing to 19 s.", "Its runs, timed or not, include those on the perfect crystal, and any on an element, but not those behind its hull of competing phases."]}}